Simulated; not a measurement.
{"formula": "HfTiO4", "space_group": "P2/c", "property": "Seebeck coefficient against doping and temperature", "of": {"carriers": "holes"}, "method": {"name": "Boltzmann equation at a constant relaxation time, on r²SCAN's bands with spin–orbit coupling", "program": "The DFT code and BoltzTraP2 26.3.1"}, "notes": ["BoltzTraP2 interpolated the bands from 273 k-points that symmetry leaves distinct, and misses further points near the edges by about 1 meV.", "Each mass is that of one parabolic band with as many holes and the same conductivity or Seebeck coefficient.", "The values without an axis are for grains of all orientations side by side. In so low a symmetry the axes are the conductivity's principal ones, which are found anew at each doping and temperature.", "While one sign of carrier conducts, the coefficient depends on how the relaxation time changes with energy, and not on its length. The second set of values has scattering in proportion to the density of states, which in doped crystals missed measurements by more, nearly always falling short, and sometimes had the wrong sign.", "Doping only moves the Fermi level in the static crystal's bands, which is crude at 10²¹ per cm³. Phonon drag and polarons are left out, and whether the crystal can be so doped or so heated isn't calculated.", "The remaining notes are on the crystal's structure and ground state.", "In a wide-gap oxide of Ti, V, Nb, Ta, Mo or W, the gap in r²SCAN is typically 0 to 15% below the measured edge of absorption, by our tests."], "caution": "Some of these results are doubtful; see the notes after them.", "structure": {"cell": {"a": 4.884, "b": 5.163, "c": 5.021, "beta": 97}, "sites": [["Hf", "2e", 0, 0.2369, 0.25], ["Ti", "2f", 0.5, 0.6971, 0.25], ["O", "4g", 0.2377, 0.0764, 0.5902], ["O", "4g", 0.2544, 0.4355, 0.9944]], "relaxed_in": "r²SCAN", "starting_structure": "a calculated one from the Alexandria database"}, "values": {"net_doping_per_cm3": [1e+18, 1e+19, 1e+20, 1e+21], "seebeck_coefficient_microvolt_per_K": {"300 K": [665, 468, 276, 118], "600 K": [792, 594, 398, 218], "900 K": [863, 664, 467, 276]}, "seebeck_coefficient_with_scattering_by_density_of_states_microvolt_per_K": {"300 K": [567, 371, 189, 46], "600 K": [689, 491, 296, 121], "900 K": [767, 569, 372, 188]}, "seebeck_coefficient_by_axis_microvolt_per_K": {"best conducting": {"300 K": [672, 474, 281, 115], "600 K": [787, 589, 393, 211], "900 K": [858, 660, 462, 272]}, "second": {"300 K": [658, 461, 271, 115], "600 K": [780, 582, 386, 205], "900 K": [850, 652, 454, 265]}, "third": {"300 K": [663, 466, 276, 136], "600 K": [825, 627, 432, 255], "900 K": [890, 692, 494, 300]}}, "conductivity_over_relaxation_time_1e18_per_ohm_m_s": {"300 K": [0.011, 0.11, 1.1, 10], "600 K": [0.0089, 0.089, 0.88, 8.1], "900 K": [0.0074, 0.074, 0.74, 7.0]}, "conductivity_over_relaxation_time_by_axis_1e18_per_ohm_m_s": {"best conducting": {"300 K": [0.015, 0.15, 1.5, 13], "600 K": [0.012, 0.12, 1.1, 10], "900 K": [0.0093, 0.093, 0.93, 8.8]}, "second": {"300 K": [0.014, 0.14, 1.3, 11], "600 K": [0.0099, 0.099, 0.97, 8.8], "900 K": [0.0077, 0.077, 0.76, 7.2]}, "third": {"300 K": [0.0061, 0.061, 0.59, 5.2], "600 K": [0.0054, 0.054, 0.54, 5.2], "900 K": [0.0052, 0.052, 0.52, 5.1]}}, "fermi_level_below_the_valence_band_top_eV": {"300 K": [-0.12, -0.07, 0.0, 0.09], "600 K": [-0.33, -0.21, -0.09, 0.04], "900 K": [-0.56, -0.39, -0.21, -0.02]}, "conductivity_mass_in_electron_masses": {"300 K": [2.5, 2.5, 2.5, 2.8], "600 K": [3.2, 3.2, 3.2, 3.5], "900 K": [3.8, 3.8, 3.8, 4.0]}, "seebeck_mass_in_electron_masses": {"300 K": [3.8, 3.8, 3.9, 4.4], "600 K": [5.1, 5.1, 5.1, 5.6], "900 K": [5.8, 5.8, 5.8, 6.0]}, "highest_power_factor_over_relaxation_time_1e10_W_per_m_K2_s": {"300 K": 14, "600 K": 39, "900 K": 54}, "doping_at_that_power_factor_per_cm3": {"300 K": 1e+21, "600 K": 1e+21, "900 K": 1e+21}, "seebeck_coefficient_at_that_power_factor_microvolt_per_K": {"300 K": 120, "600 K": 218, "900 K": 276}, "gap_of_these_bands_eV": 3.53}, "ground_state": {"method": "r²SCAN", "program": "dft", "energy_above_hull_meV_per_atom": 17, "magnetic_order": "none"}, "notes_on_the_results": {"notes": ["The bands have a gap of 3.53 eV, against a gap of 3.54 eV without spin–orbit coupling.", "Within 0.3 eV of their top, the valence bands have maxima at Γ (one valley), at Γ (one valley, 0.03 eV lower), at the zone-boundary point k = (0.5, 0, 0) (one valley, 0.15 eV lower), at a point near k = (0.42, 0, −0.04) (2 valleys, 0.21 eV lower) and further off at other points. Here k is in the reciprocal axes of the conventional cell. Valleys with a barrier of under 15 meV between them count as one.", "The highest power factor is sought among the dopings of 10¹⁷ to 10²¹ per cm³ that give the coefficient the carriers' own sign, and leave the Fermi level within 0.5 eV of the gap. At 600 and 900 K it is still rising at one of those limits."], "on_the_method": {"known_error": "In our only tests with gaps over 1 eV in r²SCAN, on three oxides and TiCoSb, whose gaps reach 2.2 eV, it fell short of all 14 measured coefficients, typically by a third."}}, "run_times": {"this_property": ["r²SCAN+SOC single point with band energies, 3 runs (12 atoms, 90 k-points): from 12 s (bands at 29 k-points) to 34 s (bands at 191 k-points) on 16 vCPUs (AMD EPYC), summing to 68 s.", "BoltzTraP2, band interpolation and Boltzmann transport (12 atoms, 14 bands, 273 irreducible k-points): 8 s on 4 vCPUs (AMD EPYC).", "BoltzTraP2, band interpolation and search for valleys (12 atoms, 14 bands, 273 irreducible k-points): 5 s on 4 vCPUs (AMD EPYC).", "Together these used 19 vCPU-minutes."]}}